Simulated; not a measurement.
{"formula": "CaAu6Sn", "space_group": "P-1", "property": "relaxed structure and formation energy", "method": {"name": "r²SCAN", "program": "dft", "known_error": "On alloys and other crystals with few anions or none in our tests, it missed measured formation enthalpies by 0.05 eV per atom and volumes by 1.5% on average. Its competing phases and elements may have used any of our builds. Put on one zero, their energies agreed within 0.13 meV per atom in nine of ten, but about one magnetic run in fifty ended in another state."}, "notes": ["A learned potential took the relaxation's first steps, and DFT finished it. No distortion of lower symmetry was looked for, except any that an order of spins or orbitals brings, so the crystal may be unstable against one.", "The values with spin–orbit coupling rest on a further run, with no atom moved. All the others leave it out.", "The hull is built from a list of measured and predicted phases of these elements, in the same method. Most of those were relaxed by a learned potential and then loosely by DFT, which in a few left the potential's cell as it was.", "In our tests the cohesive energies of 22 transition metals missed by 0.4 eV per atom on average, and a compound carries its elements' errors in proportion.", "The states at the Fermi level are averaged over about 0.1 eV.", "A label such as Au1 counts that element's sites, in the structure's order.", "The formation energy is relative to fcc Ca, fcc Au and grey Sn.", "Our list of phases has no other structure of this formula, so none was compared.", "r²SCAN puts grey tin, the reference for Sn, about 0.1 eV per atom too far below white tin, the metal (against the real difference in Mehl et al., arXiv:2010.07168). So a metal's formation energy can be about 0.1 eV too high for each Sn atom, as our fit to measured intermetallics also finds, with a wide scatter. That changes its energy above the hull only where elemental Sn is a competing phase."], "values": {"formation_energy_eV_per_atom": -0.306, "energy_above_hull_meV_per_atom": 59, "cohesive_energy_eV_per_atom": 3.54, "band_gap_eV": 0.0, "states_at_fermi_level_per_eV_per_atom": 0.33, "unenhanced_sommerfeld_coefficient_mJ_per_K2_per_mol_of_atoms": 0.77, "density_g_per_cm3": 13.63, "volume_Å3_per_atom": 20.41, "magnetic_order": "none", "formation_energy_with_spin_orbit_eV_per_atom": -0.299, "band_gap_with_spin_orbit_eV": 0.0, "states_at_fermi_level_with_spin_orbit_per_eV_per_atom": 0.34, "dimensions_of_bonding": 3, "is_polar": false, "nearest_neighbours_Å": {"Au–Au": 2.71, "Au–Sn": 2.76, "Ca–Au": 3.03}, "neighbours": {"Ca": "12 Au at 3.03 to 3.45 Å", "Au1": "1 Sn at 2.76 Å, 6 Au at 2.87 to 3.12 Å and 2 Ca at 3.03 and 3.15 Å", "Au2": "6 Au at 2.81 to 2.92 Å, 2 Sn at 3.03 and 3.06 Å and 2 Ca at 3.14 and 3.45 Å", "Au3": "6 Au at 2.71 to 2.92 Å, 1 Sn at 2.82 Å and 2 Ca at 3.06 and 3.08 Å", "Sn": "8 Au at 2.76 to 3.06 Å"}, "shortest_distances_of_other_pairs_Å": {"Ca–Sn": 3.96}, "lowest_mixture_of_other_formulas": [{"formula": "CaAu6", "space_group": "C2/c", "share_of_atoms": 0.525, "formation_energy_eV_per_atom": -0.388, "structure_is_from": "OQMD"}, {"formula": "AuSn", "space_group": "P6_3/mmc", "share_of_atoms": 0.25, "formation_energy_eV_per_atom": -0.13, "structure_is_from": "the Materials Project"}, {"formula": "Ca2Au7", "space_group": "Cmcm", "share_of_atoms": 0.225, "formation_energy_eV_per_atom": -0.571, "structure_is_by_analogy": true}], "energy_above_that_mixture_meV_per_atom": 59}, "structure": {"cell": {"a": 5.48, "b": 5.402, "c": 5.965, "alpha": 79.77, "beta": 70.06, "gamma": 88.36}, "sites": [["Ca", "1a", 0, 0, 0], ["Au", "2i", 0.0169, 0.4382, 0.2493], ["Au", "2i", 0.2719, 1.0147, 0.4418], ["Au", "2i", 0.4895, 0.7387, 0.0427], ["Sn", "1h", 0.5, 0.5, 0.5]], "relaxed_in": "r²SCAN", "before_relaxation": {"source": "a calculated one from the Alexandria database", "space_group": "P-1", "cell": {"a": 5.485, "b": 5.577, "c": 5.662, "alpha": 79.67, "beta": 76.72, "gamma": 89.43}, "sites": [["Ca", "1a", 0, 0, 0], ["Au", "2i", 0.0294, 0.4481, 0.2505], ["Au", "2i", 0.2609, 0.9767, 0.452], ["Au", "2i", 0.4923, 0.7452, 0.0113], ["Sn", "1h", 0.5, 0.5, 0.5]]}}, "notes_on_the_results": {"notes": ["No lower state came from starting with parallel spins."]}, "run_times": {"relaxation_and_ground_state": ["The learned potential PET-MAD, first guess at the structure, which DFT may not use (8 atoms): 9 s on 4 vCPUs (AMD EPYC).", "r²SCAN single point, 2 runs (8 atoms): 8 s (60 k-points, spin-polarised) and 18 s (240 k-points, light settings) on 4 vCPUs (AMD EPYC).", "r²SCAN single point, 3 runs (8 atoms): from 10 s (240 k-points, spin-polarised, light settings) to 14 s (567 k-points) on 16 vCPUs (AMD EPYC), summing to 35 s.", "r²SCAN relaxation, 3 runs (8 atoms): from 20 s (245 k-points, 5 steps) to 27 s (567 k-points, 5 steps) on 16 vCPUs (AMD EPYC), summing to 72 s.", "r²SCAN single point with band energies (8 atoms, 280 k-points, bands at 734 k-points): 21 s on 16 vCPUs (AMD EPYC).", "r²SCAN single point with density of states (8 atoms, 150 k-points, 1,200-point k-mesh for the density of states): 15 s on 16 vCPUs (AMD EPYC).", "r²SCAN+SOC single point with density of states (8 atoms, 150 k-points, 1,200-point k-mesh for the density of states): 73 s on 16 vCPUs (AMD EPYC).", "Together these used 60 vCPU-minutes."]}}